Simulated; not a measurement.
{"formula": "TbTiSi", "space_group": "P4/nmm", "property": "optical response and colour of a metal", "method": {"name": "r²SCAN", "program": "our DFT code", "known_error": "In our tests on 21 metals, its reflectance near 633 nm missed the measured one by 4 percentage points in the median, but by 19 to 28 in copper, TiN and AuAl₂, and in an earlier test by 38 in VN."}, "notes": ["The spectrum is that of independent particles, without local fields or spin–orbit coupling. The free electrons' damping isn't calculated, but taken as 0.1 eV. The transitions between bands are smeared by 0.1 eV, and their lifetimes, which would smooth peaks and dips, are left out.", "A reflectance is a flat surface's at normal incidence, and the colour is that of its mirror reflection in daylight. They and ε are means over polarisations. The film is free-standing and has that mean ε, and the sunlight is AM1.5G. The sphere is far smaller than the wavelength, and a value for a range is a mean over photon energy. The dip is the lowest clear local minimum from 390 to 750 nm, and its place is only rough.", "These are the figures of the magnetic order that is given, and can change much with that order. The plasma energy and colour can be far off if the moments are false. Its magnetic order, with its orbitals, has less symmetry than the structure, and so adds to any difference between polarisations. Domains, or warmth, would average that part out. The 4f electrons of Tb are held in the core, so every transition from or to them is missing.", "The lowest plasmon is taken as the first energy at which ε₁ rises through zero with an ε₂ under 2, or under 5 if that zero is sharp. The strongest peak of energy loss can lie far higher. Over 8 eV ε₁ often grazes zero, so the plasmon can be many eV wide, and another zero could have counted. Its energy hasn't been tested against measurement.", "The remaining notes are on the crystal's structure and ground state.", "Tb is calculated as trivalent, with its 4f electrons held in the core, so their moment and levels are left out. Its PAW file is pslibrary's, regenerated with an added f projector that was set by agreement with VASP.", "r²SCAN can give a metal moments that are too large, or that the real one lacks, and can choose the wrong order."], "structure": {"origin_choice": 2, "cell": {"a": 4.021, "c": 7.707}, "sites": [["Tb", "2c", 0.25, 0.25, 0.3487], ["Ti", "2a", 0.75, 0.25, 0], ["Si", "2c", 0.25, 0.25, 0.7658]], "relaxed_in": "r²SCAN", "starting_structure": "a measured one from the Crystallography Open Database"}, "values": {"unscreened_plasma_energy_of_free_electrons_eV": 2.42, "least_unscreened_plasma_energy_over_polarisations_eV": 0.41, "polarisation_of_plasmon_and_onset": "across c", "lowest_plasmon_eV": 15.42, "interband_onset_eV": null, "reflectance_percent": {"450 nm": 51, "550 nm": 47, "633 nm": 47, "650 nm": 46}, "permittivity_at_633_nm": {"ε1": 9.3, "ε2": 18}, "dip_in_reflectance": {"wavelength_nm": 740, "reflectance_percent": 43}, "interband_ε2": {"0.5 eV": 27, "0.75 eV": 22, "1 eV": 21, "1.25 eV": 22, "1.5 eV": 15, "2 eV": 18, "3 eV": 12, "5 eV": 7.3}, "colour_CIELAB": {"L*": 75, "a*": -1, "b*": -2, "C*": 3}, "sunlight_absorbed_by_an_opaque_piece_percent": 52, "daylight_through_a_10_nm_film_percent": 24, "width_of_hyperbolic_range_eV": 0.0, "absorption_of_a_small_sphere_in_water_um2_per_um3": {"400 to 700 nm": 14, "700 to 1350 nm": 5.7}, "mean_interband_ε2_from_800_to_2500_nm": 21}, "ground_state": {"method": "r²SCAN", "program": "our DFT code", "energy_above_hull_meV_per_atom": 0, "magnetic_order_without_4f_moments": "ferrimagnetic"}, "notes_on_the_results": {"notes": ["The free electrons' plasma energy is 2.42 eV (2.9 across c and 0.4 along c). The plasmon is given for light polarised across c, where the crystal conducts best. That polarisation's ε₁ first rises through zero at 0.63 eV, but with an ε₂ of 24 that is too damped to count as a plasmon. The lowest zero that is sharp, or has little loss, is the plasmon at 15.42 eV.", "Up to 8 eV, the mean ε₂ of the transitions between bands has local peaks of 19 at 2.4 eV and 9.7 at 7.1 eV. For light polarised across c, the ε₂ of the transitions between bands is already over 1 at 0.3 eV, the lowest energy that is looked at, so no onset is given. A clear window, in which it stays under 1 just above the plasmon, is looked for only where the plasmon lies under 5 eV.", "At 633 nm, depending on the polarisation, it reflects 50% across c and 42% along c, a contrast of 8 points.", "The absorption of a small sphere of it in water has no strong, clear peak between 0.5 and 5 eV, but rises to 52 μm² per μm³ by 5 eV. The sphere's plasmon needs ε₁ near −3.5 and a small ε₂.", "From 2.61 eV to 3.47 eV, ε₁ is negative for one polarisation and positive for another, and that is the widest of several such stretches. But to count as hyperbolic it has to be larger in size than ε₂ in both, and no such range is 0.05 eV wide. Within that stretch it comes nearest at 2.65 eV, where ε is −1.6 + 20i across c and 1.1 + 13i along c."]}, "run_times": {"this_property": ["Our DFT code, r²SCAN single point with independent-particle optics (24 atoms, 196 k-points, 222 empty bands, spin-polarised): 1.7 h on 16 vCPUs (AMD EPYC)."]}}